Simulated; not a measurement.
{"formula": "Mg2HgSe3", "space_group": "Cc", "property": "self-trapping of a carrier as a small polaron", "of": {"carrier": "electron"}, "method": {"name": "r²SCAN+rVV10 supercell at one k-point, searched from several distortions in PBEsol, with the carrier's self-interaction avoided by taking its energy from an orbital of the distorted, neutral cell and its forces from a run with a twentieth of it, and corrected for the cell's size", "program": "VASP 6.6.1, with our DFT code for the permittivities, and pydefect 0.10.1 for the correction", "known_error": "In 34 cases in oxides and halides, of which only three were free holes, it agreed with measurement on whether a carrier traps itself."}, "notes": ["A starting distortion around a single atom was calculated for Hg, and for no other element.", "Only a few of the crystal's bonds and sites were distorted, so a trap elsewhere isn't ruled out.", "The values leave out spin–orbit coupling.", "The remaining notes are on the crystal's structure and ground state.", "The gap in r²SCAN+rVV10 is typically 20 to 30% too narrow, by our tests."], "structure": {"cell": {"a": 7.337, "b": 12.709, "c": 7.361, "beta": 109.6}, "sites": [["Mg", "4a", 0, 0.0821, 0], ["Mg", "4a", 0.0043, 0.2491, 0.5003], ["Hg", "4a", 0.0036, 0.4137, -0.0001], ["Se", "4a", 0.3707, 0.0876, 0.116], ["Se", "4a", 0.3745, 0.2571, 0.6309], ["Se", "4a", 0.3896, 0.4161, 0.1309]], "relaxed_in": "r²SCAN+rVV10", "starting_structure": "a calculated one from the Alexandria database"}, "values": {"trapping_energy_eV": 0.0}, "ground_state": {"method": "r²SCAN+rVV10", "program": "our DFT code", "energy_above_hull_meV_per_atom": 33, "magnetic_order": "none"}, "notes_on_the_results": {"notes": ["The supercell has 48 atoms, and its images lie 11.2 Å apart. In that cell, at one mean-value k-point, away from Γ, VASP relaxed two starting distortions with PBEsol, in which none bound the electron, and then the likeliest of them with r²SCAN+rVV10. In r²SCAN+rVV10, at that k-point, the undistorted cell's lowest empty orbital is 59% on Se, 34% on Hg and 6% on Mg, counting only what lies within spheres about the atoms, which would miss much of it if it is s-like.", "No self-trapped electron was found. Held on a single Hg (one with 4 Se neighbours), it costs 0.72 eV more than a free electron at the conduction-band bottom, and is on the verge of spreading out. So the trapping energy is given as 0. A large polaron, wider than the cell, isn't ruled out."]}, "run_times": {"this_property": ["Our DFT code, r²SCAN single point, 2 runs (12 atoms): 9 s (3×3×3 k-mesh) and 46 s (5×5×5 k-mesh) on 4 vCPUs.", "Our DFT code, r²SCAN single point with band energies, 2 runs (12 atoms, 3×3×3 k-mesh): 12 s (bands at 13 k-points) and 52 s (bands at 78 k-points) on 4 vCPUs.", "Our DFT code, r²SCAN DFPT Γ-point phonons, permittivity and Born charges with their ground state (12 atoms, 60 k-points, further k-points of its own for the field's response): 4.9 min on 4 vCPUs (AMD EPYC 9R45).", "pydefect, finite-size charge corrections: 2 s on 4 vCPUs (AMD EPYC)."]}}